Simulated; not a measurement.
{"material": "Ruddlesden–Popper Sr₄Zr₃O₁₀, as a (001) film at +2% biaxial strain", "wanted": "its permittivity, soft modes and gap, as a capacitor's dielectric", "series": ["Ruddlesden–Popper Sr₄M₃O₁₀, as a (001) film at +2% biaxial strain: M changes", "Ruddlesden–Popper Srₙ₊₁ZrₙO₃ₙ₊₁, as a (001) film at +2% biaxial strain: n changes", "Ruddlesden–Popper Sr₄Zr₃O₁₀, as a (001) film under biaxial strain: the strain changes", "Ruddlesden–Popper A₄Zr₃O₁₀, as a (001) film at +2% biaxial strain: A changes"], "method": "Plane-wave PAW DFT in VASP 6.6.1 (a patched build, r10 and r13), at 0 K and without spin, in a neutral periodic cell, Sr₈Zr₆O₂₀. It has a cutoff of 600 eV, mostly the GW potentials, a correction for Pulay stress, and 16 k-points, moved a quarter of a step off Γ. The learned potential PET-MAD searched for distortions from 33 shaken starts, and PBEsol relaxed its lowest 3 minima and went on from the lowest. Each functional relaxed the atoms and the lattice itself, and went on downhill wherever a vibration at Γ was unstable, alone or with a strain, whose stiffness was taken from the learned potential. So only distortions with this cell's period were tried. The film is a bulk cell with no surfaces, which can stretch and shear out of its plane. Its strain is counted from the stress-free cell's lattice in the same functional, made tetragonal at its own volume, and is positive in tension. Force constants are by central differences: along all 99 directions in PBEsol, and along the soft and polar ones (23 in r²SCAN+rVV10 and 23 in the LDA) in the others, with PBEsol's between the rest. Optical permittivities and Born charges are by perturbation theory, which VASP doesn't have for meta-GGAs. So each permittivity that is labelled r²SCAN+rVV10 has that functional's structure and forces, but PBEsol's optical part and Born charges on that structure. For fields of 1 MV/cm, the atoms are relaxed at fixed strain under the field's forces on their zero-field Born charges, with the symmetry that the field leaves. Gaps are on a finer mesh through Γ. A hybrid's is for the r²SCAN+rVV10 structure, as PBEsol's gap there plus the hybrid's change from it on a coarse mesh. The dielectric-dependent hybrid is PBE0 with its share of exact exchange set to 1 over PBEsol's mean optical permittivity there. In PBEsol the force constants and the relaxations in a field have a real-space grid twice as fine as the structure's, since the force on Zr is sensitive to it.", "definitions": "Permittivities are relative and at fixed strain, for one domain with classical ions at 0 K, and have no part from moving walls, hopping defects or carriers. a, b and c are the conventional axes of the ideal Ruddlesden–Popper structure, as this cell deforms them. Where it shears them, values along a, b and c are along the three perpendicular directions that lie nearest to them. A mean is a third of the trace. A numerical range is for every force constant being 0.1 eV/Å² stiffer or softer, and a permittivity is given as over a value where a direction that carries a dipole is too flat to resolve. The permittivity between two fields is the change in electric displacement over the change in field, each applied to the relaxed cell. An axis's soft mode is the lowest transverse vibration that gives at least a tenth of the ions' permittivity along it, or else the one that gives most. Where several give about a tenth, a slight change in the forces can change which that is. Even with no strain, a film's plane can split equal vibrations, and so their share. A negative frequency is an imaginary one. A polar distortion is one that allows a polarisation which the ions on their ideal sites wouldn't, and may be only a dopant's off-centring. Shifts are from the nearest ideal sites, less the anions' mean shift. Their polarisation has no part from the electrons, and includes that of the atoms that move around a dopant or vacancy, which isn't ferroelectricity. Space groups hold within 0.012 Å, and coordinations are Hoppe's effective ones. A cell's framework is the bonds of the cations on Zr's sites, up to 1.3 times each one's mean length. The cell counts as its phase while it keeps most of the ideal framework's bonds, gains few others, and keeps roughly its shape, so it may be tilted, distorted, or rebuilt around a dopant.", "known_errors": ["Against measurements, where the first method is judged by marks that were set beforehand. In these checks alone, a cell with any polar distortion counts as having a 1/ε of 0, since none of the measured crystals is ferroelectric.", "1/ε of zirconates, hafnates, scandates and like perovskites at room temperature, in r²SCAN+rVV10, PBEsol and the LDA: 22 values are off by a mean 10%, 13% and 11%, or with signs −2.5%, −8% and −2.3% (mark 20%). That passes.", "1/ε between undoped oxides or their axes, in r²SCAN+rVV10, PBEsol and the LDA: 20 changes are off by 23%, 24% and 26% of their mean size (mark 50%); the sign is right in 20, 20 and 20 of 20 (mark 80%). That passes. Scored again afterwards, with each polar cell's own permittivity: 20 changes are off by 24%, 26% and 26% of their mean size; the sign is right in 20, 19 and 20 of 20.", "Anatase's soft mode under strain, with no measurement on strained rutile, in r²SCAN+rVV10, PBEsol and the LDA: 3 changes are off by 113%, 121% and 62% of their mean size (mark 50%); the sign is right in 3, 3 and 3 of 3 (mark 100%). That misses.", "The permittivity in a field has no check against measurements for such oxides.", "Undoped oxides' soft modes at room temperature, in r²SCAN+rVV10, PBEsol and the LDA: 11 values are off by a mean 17%, 27% and 15%, or with signs −14%, −27% and −9% (mark 15%). That misses.", "Lattice constants from rutile to RuO₂, IrO₂ and SnO₂, in r²SCAN+rVV10, PBEsol and the LDA: 6 changes are off by 10%, 17% and 16% of their mean size (mark 20%); the sign is right in 6, 6 and 6 of 6 (mark 100%). That passes.", "Undoped oxides' lattice constants at room temperature, in r²SCAN+rVV10, PBEsol and the LDA: 12 values are off by a mean 0.2%, 0.3% and 1.2%, or with signs −0.2%, −0.3% and −1.2% (mark 0.5%). That passes.", "Undoped oxides' optical permittivity, which for the first method is PBEsol's on its structure, in r²SCAN+rVV10, PBEsol and the LDA: 7 values are off by a mean 15%, 16% and 15%, or with signs 15%, 16% and 15% (mark 10%). That misses.", "Undoped oxides' gaps, mostly optical ones, in HSE06, the dielectric-dependent hybrid, r²SCAN+rVV10, PBEsol and the LDA: 18 values are off by a mean 8%, 6%, 29%, 42% and 40%, or with signs −2.6%, 3.0%, −29%, −42% and −40% (mark 10%); 11 changes are off by 38%, 20%, 38%, 48% and 43% of their mean size (mark 50%); the sign is right in 10, 11, 10, 9 and 10 of 11 (mark 80%). That passes.", "A ferroelectric cell's permittivity is that of one frozen domain. So a dopant or strain that makes it more polar can lower it here, and yet raise it at room temperature, by bringing the Curie point nearer. No such permittivity has a check against measurements.", "A finer k-mesh moved a soft mode's force constant by up to 0.1 eV/Å² in rutile, anatase and SrTiO₃, which is about 3% of a permittivity of 100, and 30% of one of 1,000. Equivalent axes can differ by as much. Four cases were repeated whole on finer meshes, which moved their gaps by under 1%.", "In the first 63 repeats in Quantum ESPRESSO, with other potentials, PBEsol's 1/ε differed by a median 3%. Soft crystals differed more: KTaO₃'s permittivity was about 330 here and 2,500 there, and BaO's 109 and 75.", "The learned potential slightly favours polar forms. Of the first 135 cells that were searched again from another seed, two ended lower, by 1 and 4 meV per formula unit. "], "static_permittivity_normal_to_the_film": {"r²SCAN+rVV10": 19.5, "PBEsol": 20.5, "LDA": 19.1}, "static_permittivity_along_a_b_c": {"r²SCAN+rVV10": [47.2, 47.2, 19.5], "PBEsol": [49.5, 49.5, 20.5], "LDA": [39.8, 39.8, 19.1]}, "mean_static_permittivity": {"r²SCAN+rVV10": 38.0, "PBEsol": 39.8, "LDA": 32.9}, "principal_static_permittivities": {"r²SCAN+rVV10": [19.5, 34.1, 60.3], "PBEsol": [20.5, 39.0, 59.9], "LDA": [19.1, 32.8, 46.9]}, "optical_permittivity_along_a_b_c": {"PBEsol": [4.45, 4.45, 4.4], "LDA": [4.45, 4.45, 4.4]}, "normal to the film": {"static_permittivity's_numerical_range": {"r²SCAN+rVV10": [19.2, 19.8], "PBEsol": [20.2, 20.9], "LDA": [18.8, 19.4]}, "permittivity_between_fields_of_±1_MV_per_cm": {"r²SCAN+rVV10": 19.5, "PBEsol": 20.5, "LDA": 19.1}, "polarisation_gained_in_each_field_uC_per_cm2": {"r²SCAN+rVV10": [1.63, 1.63], "PBEsol": [1.73, 1.73], "LDA": [1.6, 1.6]}, "energy_stored_in_each_field_J_per_cm3": {"r²SCAN+rVV10": [0.81, 0.81], "PBEsol": [0.86, 0.86], "LDA": [0.8, 0.8]}}, "soft_mode_along_a_b_c_per_cm": {"r²SCAN+rVV10": [97, 97, 147], "PBEsol": [105, 105, 127], "LDA": [119, 119, 150]}, "its_share_of_the_ions'_permittivity": {"r²SCAN+rVV10": [0.27, 0.27, 0.19], "PBEsol": [0.41, 0.41, 0.12], "LDA": [0.39, 0.39, 0.2]}, "the_cell's_lowest_and_highest_optical_vibration_per_cm": {"PBEsol": [60, 745]}, "gap_eV": {"r²SCAN+rVV10": 4.07, "PBEsol": 3.53, "LDA": 3.57, "HSE06": 5.13, "dielectric-dependent hybrid": 5.64}, "dielectric-dependent_hybrid's_share_of_exact_exchange": 0.225, "space_group": {"r²SCAN+rVV10": "P2_1/c", "PBEsol": "P2_1/c", "LDA": "P2_1/c"}, "a_b_c_A": {"r²SCAN+rVV10": [4.189, 4.189, 28.629], "PBEsol": [4.182, 4.182, 28.517], "LDA": [4.147, 4.147, 28.254]}, "angles_deg": {"r²SCAN+rVV10": [90.3, 90.3, 90.0], "PBEsol": [90.3, 90.3, 90.0], "LDA": [90.4, 90.4, 90.0]}, "volume_per_formula_unit_A3": {"r²SCAN+rVV10": 251.17, "PBEsol": 249.38, "LDA": 242.89}, "mean_polar_shift_of_Zr_along_a_b_c_A": {"r²SCAN+rVV10": [0.0, 0.0, 0.0], "PBEsol": [0.0, 0.0, 0.0], "LDA": [0.0, 0.0, 0.0]}, "mean_angle_at_the_anions_that_join_octahedra_deg": {"r²SCAN+rVV10": 158.3, "PBEsol": 157.5, "LDA": 156.6}, "as_a_film": {"normal_along_a_b_c": [0.0, 0.0, 1.0], "mean_stress_in_the_plane_GPa": {"r²SCAN+rVV10": 4.9, "PBEsol": 4.8, "LDA": 5.1}, "energy_over_the_stress-free_cell_meV_per_formula_unit": {"r²SCAN+rVV10": 149.0, "PBEsol": 146.9, "LDA": 151.8}}, "what_explains_them_in_r²SCAN+rVV10": {"by_element": {"Sr": {"mean_bond_A": 2.656, "shortest_bond_A": 2.412, "coordination": 7.0, "largest_shift_A": 0.18, "mean_PBEsol_born_charge_along_a_b_c_e": [2.44, 2.44, 2.56]}, "Zr": {"mean_bond_A": 2.11, "shortest_bond_A": 2.062, "coordination": 6.0, "largest_shift_A": 0.12, "mean_PBEsol_born_charge_along_a_b_c_e": [5.8, 5.8, 5.6]}, "O": {"largest_shift_A": 0.47, "mean_PBEsol_born_charge_along_a_b_c_e": [-2.72, -2.72, -2.7]}}, "framework's_bonds": {"ideal": 36, "lost": 0, "new": 0}, "valence_edge": {"over_the_mean_potential_at_the_oxygen_cores_eV": 121.49, "elements'_shares": {"O": 0.96}}, "conduction_edge": {"over_the_mean_potential_at_the_oxygen_cores_eV": 125.55, "elements'_shares": {"Zr": 0.84, "Sr": 0.1, "O": 0.05}}}, "changes": {"from": "Ruddlesden–Popper Sr₄Zr₃O₁₀, as a (001) film at 0% biaxial strain", "1000 over the static permittivity normal to the film": {"r²SCAN+rVV10": 3.7, "PBEsol": 3.8, "LDA": 4.3, "methods_agree_on_the_sign": "yes"}, "1000 over the mean static permittivity": {"r²SCAN+rVV10": -8.5, "PBEsol": -7.9, "LDA": -6.4, "methods_agree_on_the_sign": "yes"}, "the permittivity between fields of ±1 MV/cm normal to the film": {"r²SCAN+rVV10": -1.5, "PBEsol": -1.8, "LDA": -1.7, "methods_agree_on_the_sign": "yes"}, "the gap, in eV": {"r²SCAN+rVV10": -0.23, "PBEsol": -0.22, "LDA": -0.22, "HSE06": -0.23, "dielectric-dependent hybrid": -0.24, "methods_agree_on_the_sign": "yes"}}, "run_times": ["a search with the learned potential PET-MAD, 2 runs (34 atoms): 142 to 165 s each on 16 vCPUs (AMD EPYC, Intel Xeon).", "PBEsol relaxation in VASP, 7 runs (34 atoms): 208 to 708 s each on 32 vCPUs (AMD EPYC, Intel Xeon).", "PBEsol forces on displaced atoms in VASP, 15 runs (34 atoms): 808 to 2,868 s each on 32 vCPUs (AMD EPYC, Intel Xeon).", "r²SCAN+rVV10 relaxation in VASP, 2 runs (34 atoms): 1,388 to 1,668 s each on 32 vCPUs (AMD EPYC, Intel Xeon).", "PBEsol permittivity and Born charges by perturbation theory in VASP, 3 runs (34 atoms): 1,488 to 2,336 s each on 32 vCPUs (AMD EPYC).", "r²SCAN+rVV10 forces on displaced atoms in VASP, 12 runs (34 atoms): 496 to 1,560 s each on 32 vCPUs (AMD EPYC, Intel Xeon).", "r²SCAN+rVV10 relaxation under constant forces in VASP (34 atoms): 2,350 s on 32 vCPUs (Intel Xeon).", "r²SCAN+rVV10 levels on a fine mesh in VASP (34 atoms): 297 s on 32 vCPUs (Intel Xeon).", "PBEsol relaxation under constant forces in VASP (34 atoms): 781 s on 32 vCPUs (AMD EPYC).", "PBEsol levels on a fine mesh in VASP, 3 runs (34 atoms): 183 to 210 s each on 32 vCPUs (AMD EPYC).", "LDA relaxation in VASP, 2 runs (34 atoms): 404 to 597 s each on 32 vCPUs (AMD EPYC).", "LDA forces on displaced atoms in VASP, 6 runs (34 atoms): 369 to 1,977 s each on 32 vCPUs (AMD EPYC, Intel Xeon).", "LDA permittivity and Born charges by perturbation theory in VASP (34 atoms): 2,040 s on 32 vCPUs (AMD EPYC).", "LDA relaxation under constant forces in VASP (34 atoms): 469 s on 32 vCPUs (AMD EPYC).", "LDA levels on a fine mesh in VASP (34 atoms): 231 s on 32 vCPUs (AMD EPYC).", "HSE06 single point in VASP, 2 runs (34 atoms): 1,450 to 1,677 s each on 32 vCPUs (AMD EPYC, Intel Xeon).", "dielectric-dependent hybrid single point in VASP (34 atoms): 1,441 s on 32 vCPUs (AMD EPYC)."]}